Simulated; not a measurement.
{"formula": "KLaSi(CN2)4", "space_group": "P2_12_12", "property": "spin–orbit splittings at the band edges", "method": {"name": "r²SCAN with spin–orbit coupling", "program": "dft", "known_error": "In our tests on 11 semiconductors with no atom heavier than tellurium, r²SCAN's split-off energies were typically 5% under the measured ones (in Carrier and Wei, arXiv:cond-mat/0403409), while its gaps are usually too narrow, and its spin splittings have had only one test against measurement (Sakano et al., arXiv:1205.3005)."}, "notes": ["The bands, and so the gap, were made self-consistent with spin–orbit coupling, with no atom moved.", "Coordinates of k are in the reciprocal axes of the conventional cell.", "The remaining notes are on the crystal's structure and ground state.", "The gap in r²SCAN is typically 20 to 30% too narrow, by our tests."], "structure": {"cell": {"a": 7.581, "b": 9.511, "c": 6.901}, "sites": [["K", "2a", 0, 0, 0.0812], ["La", "2b", 0, 0.5, 0.7409], ["Si", "2b", 0, 0.5, 0.2473], ["C", "4c", 0.1709, 0.2707, 0.3643], ["C", "4c", 0.2141, 0.7, 0.1258], ["N", "4c", 0.0999, 0.3873, 0.4059], ["N", "4c", 0.1365, 0.5858, 0.0873], ["N", "4c", 0.2106, 0.3073, 0.8462], ["N", "4c", 0.2364, 0.1604, 0.3291]], "relaxed_in": "r²SCAN", "starting_structure": "a calculated one from the Materials Project"}, "values": {"r²SCAN_gap_without_the_coupling_eV": 4.29, "r²SCAN_gap_with_the_coupling_eV": 4.28, "valence_top_at": "Γ", "conduction_bottom_at": "near k = (0, 0.46, 0.12)", "valence_spin_splitting_meV": 0, "valence_spin_splitting_coefficient_α_eV_Å": "under 0.05", "conduction_spin_splitting_meV": 12, "conduction_spin_splitting_coefficient_α_eV_Å": 0.25}, "ground_state": {"method": "r²SCAN", "program": "dft", "energy_above_hull_meV_per_atom": 27, "magnetic_order": "none"}, "notes_on_the_results": {"notes": ["Without the coupling, neither edge is a threefold level that lies clear of the other bands, so no split-off energy is given.", "Spins at the valence edge: the band's two branches lie within 1 meV of each other. Near Γ they have no splitting that is linear in k, or one with a coefficient under 0.05 eV Å.", "Spins at the conduction edge: the band's two branches lie 12 meV apart. The edge lies 0.117 Å⁻¹ from the zone-boundary point k = (0, 0.5, 0), where time reversal makes them meet, and 5.7 meV lower than the band there. Near that point they part by 2αk, with a linear coefficient α of 0.25 eV Å along [0 1 0] and next to nothing across it. The edge's offset is partly in a direction with less splitting, and parts the levels only as 0.028 Å⁻¹ would at the largest α. The spins keep mostly to one axis, along [0 1 0]. Their component along it makes up 100% of their squared length, with each direction of k weighted by its splitting squared. Rashba's pattern makes up 0% of the spins' squared length, with the same weights."]}, "run_times": {"this_property": ["r²SCAN+SOC single point with band energies (30 atoms, 24 k-points, with a search for the band edges over many further k-points): 2.2 min on 16 vCPUs (AMD EPYC)."]}}